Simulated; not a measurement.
{"material": "P31c Si₃N₄(10-10) on Im-3m Ta(110)", "what": "A dielectric film's permittivity, and the inverse capacitance of its ideal interface, calculated in r²SCAN+rVV10", "check_against_measurements": "The interface capacitance from this method failed its check against measurements, so it is only an ideal, abrupt interface's and shouldn't be taken for a real device's. On six measured capacitors it did worse than guessing, being about 60 m²/F too low for two of amorphous Al₂O₃, for which sapphire stood in, and from 7 too low to 9 too high for the others. The permittivities were far better than guessing, but also missed the bars that were set beforehand: the static one through a few crystals with soft modes, and the electronic one narrowly.", "cell": {"method": "Both lattices are from r²SCAN+rVV10 in VASP, and the electrode is strained to fit the film. This is the pair's smallest fit, whose faces needn't be those that would grow. The learned potential PET-MAD, with D3's dispersion, relaxed 32 placings and chose the endings and how the two lie. r²SCAN+rVV10 in our DFT code then relaxed the stack to 0.01 eV/Å, within any symmetry that it nearly had, and with the electrode's last 3 Å held where that potential left it. The DFT runs have no spin. It wasn't searched for unstable modes, and nothing tests whether the two would react.", "film": {"bulk_lattice_lengths_A": [7.744, 7.744, 5.614], "atoms": 112, "thickness_between_outer_atoms_A": 27.0, "plane_at_the_interface_before_relaxing": "3 N"}, "electrode": {"bulk_lattice_lengths_A": [3.294, 3.294, 3.294], "atoms": 30, "thickness_between_outer_atoms_A": 9.6, "plane_at_the_interface_before_relaxing": "6 Ta", "strain_in_the_plane": "−1.6% and −4.0%"}, "shortest_distance_across": "2.14 Å, from the electrode's Ta to the film's N"}, "definitions": "The permittivity is along the film's normal. For a film of thickness t, 1/C per area is t/(ε ε₀) plus this one interface's inverse capacitance, and a capacitor's other interface adds its own. t counts from where the film would begin if all its atoms had the density of its middle, and each Å by which that plane is moved into the film adds 11.29/ε m²/F. A negative value only means that the film acts thinner than t. The added oxide thickness is the same quantity in Å of SiO₂. The electrode's imperfect screening is included. A small part of that, the Fermi level's rise within its bands, was worked out from its levels outside the program. Here t counts from 1.40 Å above the electrode's highest atom. Our DFT code's own output counts t from the input's dielectric_boundary, midway between the two sides, and lacks that small part, so it prints another value.", "with_relaxed_ions": {"method": "r²SCAN+rVV10, on 5×4 k-points with 0.15 eV of Gaussian smearing. A charged sheet over the film draws in 3×10¹² electrons per cm², and the values come from a straight line through the potential's change in the film. The ions relax in its field, at 0 K, with the film free along its normal and in shear but clamped in its plane. Constant forces cancel those that the first relaxation left.", "program": "Our DFT code (PAW, 500 eV)", "known_error": "The permittivity was a median of 4% from measurements at room temperature, on 39 crystals, but four of the five measured above 30 came out 18 to 110% too high. The inverse capacitance failed its check, and in trials on about 40 stacks a thicker film, a tighter relaxation or an electrode's finer k-mesh moved it by up to 0.8 m²/F, but for one that then fell into another structure.", "errors_from_the_lines_bend_and_any_leak_alone": {"permittivity": 0.008, "inverse_capacitance_m2_per_F": 0.02}, "static_permittivity": 7.84, "inverse_interface_capacitance_m2_per_F": -0.2, "added_oxide_thickness_A": -0.1}, "with_frozen_ions": {"method": "r²SCAN+rVV10, on 5×4 k-points with 0.15 eV of Gaussian smearing. A charged sheet over the film draws in 3×10¹² electrons per cm², and the values come from a straight line through the potential's change in the film. The ions are frozen.", "program": "Our DFT code (PAW, 500 eV)", "known_error": "The permittivity was 5% too high on average, against 36 measured crystals. This inverse capacitance wasn't compared with measurements. A k-mesh twice as fine moved it by up to 0.3 m²/F on ten electrodes. VASP repeated it within 0.5 on five of the six stacks that had a value in both codes.", "errors_from_the_lines_bend_and_any_leak_alone": {"permittivity": 0.003, "inverse_capacitance_m2_per_F": 0.03}, "electronic_permittivity": 4.07, "inverse_interface_capacitance_m2_per_F": -1.1, "added_oxide_thickness_A": -0.4}, "bulk_crystal": {"method": "The dielectric response of the film's bulk crystal in r²SCAN+rVV10, along the film's normal, at 0 K and in a fixed cell", "program": "our DFT code", "known_error": "Against measurements, the electronic value was 5% too high on average (41 crystals). The static one was a median of 5% off (43), but up to 60% too high where a mode is soft, and over three times too high in rutile.", "pressure_at_this_lattice_GPa": 0.0, "static_permittivity": 7.84, "electronic_permittivity": 4.07}, "structure": {"about": "As relaxed above. The first 112 atoms are the film's.", "cell_in_the_plane_A": [[5.614, 0.0], [0.0, 7.744]], "symbols": "N N N Si Si Si Si N N N N N Si Si Si Si N N N N N Si Si Si Si N N N N N N Si Si Si Si N N N N N Si Si Si Si N N N N N Si Si Si Si N N N N N N Si Si Si Si N N N N N Si Si Si Si N N N N N Si Si Si Si N N N N N N Si Si Si Si N N N N N Si Si Si Si N N N N N Si Si Si Si N N N Ta Ta Ta Ta Ta Ta Ta Ta Ta Ta Ta Ta Ta Ta Ta Ta Ta Ta Ta Ta Ta Ta Ta Ta Ta Ta Ta Ta Ta Ta", "positions_A": "2.81 0.12 43.35; 0.92 2.42 43.95; 1.51 5.22 43.79; 0.73 3.92 43.25; 1.88 1.48 43.05; 1.77 6.47 42.74; 4.17 7.47 42.10; 0.14 6.69 41.86; 3.03 6.30 41.55; 5.48 3.89 41.72; 1.55 1.69 41.38; 4.28 1.23 41.20; 5.61 2.33 40.93; 5.60 5.32 40.67; 2.81 1.37 40.26; 2.80 6.13 39.89; 1.46 5.08 39.69; 4.37 5.53 39.41; 2.54 7.74 39.28; 0.17 2.70 39.24; 2.99 2.67 39.15; 1.58 3.60 38.79; 4.44 2.59 38.18; 4.50 5.51 37.68; 2.84 0.23 37.60; 4.36 1.06 37.37; 3.07 6.33 37.10; 1.64 3.90 37.08; 4.47 3.90 37.07; 0.25 6.35 37.06; 1.56 1.05 36.76; 5.63 0.25 36.52; 1.67 5.52 36.50; 1.66 2.58 35.95; 4.47 3.59 35.37; 0.24 2.65 34.96; 3.04 2.70 34.94; 5.31 0.02 34.84; 1.56 5.59 34.77; 4.36 5.06 34.45; 5.64 6.20 34.19; 5.63 1.38 33.80; 2.83 5.25 33.64; 2.82 2.33 33.25; 1.55 1.19 32.98; 4.36 1.72 32.68; 2.51 3.90 32.60; 0.24 6.56 32.50; 3.05 6.53 32.48; 1.67 7.46 32.07; 4.47 6.46 31.49; 4.47 1.66 30.95; 2.83 4.12 30.92; 4.36 4.93 30.67; 3.05 2.48 30.39; 1.67 7.77 30.37; 4.48 7.77 30.37; 0.24 2.48 30.35; 1.55 4.93 30.06; 5.63 4.12 29.82; 1.66 1.66 29.79; 1.66 6.46 29.24; 4.47 7.46 28.67; 0.24 6.53 28.25; 3.05 6.56 28.23; 5.31 3.90 28.13; 1.55 1.72 28.06; 4.36 1.19 27.75; 5.63 2.33 27.48; 5.63 5.25 27.10; 2.83 1.38 26.93; 2.83 6.20 26.55; 1.55 5.06 26.28; 4.35 5.59 25.97; 2.51 7.77 25.90; 0.24 2.69 25.79; 3.05 2.66 25.77; 1.66 3.59 25.36; 4.47 2.59 24.78; 4.46 5.53 24.24; 2.82 0.25 24.21; 4.35 1.06 23.96; 3.04 6.36 23.68; 1.67 3.90 23.67; 4.48 3.90 23.65; 0.23 6.36 23.64; 1.55 1.06 23.36; 5.63 0.25 23.10; 1.65 5.53 23.09; 1.67 2.59 22.55; 4.47 3.59 21.95; 0.26 2.67 21.55; 3.06 2.67 21.53; 5.33 0.04 21.41; 1.53 5.59 21.36; 4.34 5.07 21.04; 5.63 6.21 20.75; 0.06 1.39 20.39; 2.80 5.29 20.25; 2.83 2.31 19.84; 1.55 1.19 19.51; 4.41 1.81 19.28; 2.49 3.91 19.24; 0.20 6.51 19.05; 2.99 6.59 19.12; 1.60 7.46 18.47; 4.38 6.47 18.11; 4.64 1.78 17.56; 2.60 4.09 17.56; 3.99 5.11 17.05; 3.04 2.43 16.98; 4.52 0.06 17.02; 1.35 3.30 6.00; 0.41 4.59 8.29; 1.36 3.30 10.68; 0.43 4.58 13.09; 1.40 3.22 15.51; 2.28 5.88 6.00; 1.35 7.17 8.29; 2.29 5.88 10.68; 1.35 7.16 13.10; 2.23 5.84 15.56; 3.22 0.72 6.00; 2.28 2.00 8.29; 3.22 0.71 10.68; 2.31 2.01 13.09; 3.17 0.74 15.49; 4.16 3.30 6.00; 3.22 4.59 8.29; 4.16 3.30 10.68; 3.23 4.61 13.07; 4.26 3.36 15.42; 5.09 5.88 6.00; 4.15 7.17 8.29; 5.10 5.89 10.68; 4.16 7.19 13.06; 5.06 5.93 15.39; 0.41 0.72 6.00; 5.09 2.00 8.29; 0.42 0.72 10.68; 5.12 2.01 13.07; 0.44 0.64 15.53"}, "run_times": ["structure search with the learned potential PET-MAD and D3 (142 atoms): 639 s on 16 vCPUs (AMD EPYC).", "r²SCAN+rVV10 relaxation of the stack in our DFT code (142 atoms): 613 s on 16 vCPUs (AMD EPYC).", "r²SCAN+rVV10 gating of the stack with frozen ions in our DFT code (142 atoms): 841 s on 16 vCPUs (AMD EPYC).", "r²SCAN+rVV10 gating of the stack with relaxed ions in our DFT code (142 atoms): 2,033 s on 32 vCPUs (AMD EPYC).", "r²SCAN+rVV10 dielectric response of the bulk crystal in our DFT code (28 atoms): 87 s on 16 vCPUs (AMD EPYC)."]}